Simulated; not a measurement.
{"formula": "Ba3LaO4", "space_group": "C2/m", "property": "optical response and colour of a metal", "method": {"name": "r²SCAN", "program": "dft", "known_error": "In our tests on 21 metals, its reflectance near 633 nm missed the measured one by 4 percentage points in the median, but by 19 to 28 in copper, TiN and AuAl₂, and in an earlier test by 38 in VN."}, "notes": ["The spectrum is that of independent particles, without local fields or spin–orbit coupling. The free electrons' damping isn't calculated, but taken as 0.1 eV. The transitions between bands are smeared by 0.1 eV, and their lifetimes, which would smooth peaks and dips, are left out.", "A reflectance is a flat surface's at normal incidence, and the colour is that of its mirror reflection in daylight. They and ε are means over polarisations. The film is free-standing and has that mean ε, and the sunlight is AM1.5G. The sphere is far smaller than the wavelength, and a value for a range is a mean over photon energy. The dip is the lowest clear local minimum from 390 to 750 nm, and its place is only rough.", "r²SCAN misplaces the f levels of La, so the transitions from or to them are unreliable.", "The lowest plasmon is taken as the first energy at which ε₁ rises through zero with an ε₂ under 2, or under 5 if that zero is sharp. The strongest peak of energy loss can lie far higher."], "structure": {"cell": {"a": 12.769, "b": 3.802, "c": 6.685, "beta": 100.61}, "sites": [["Ba", "2a", 0, 0, 0], ["Ba", "4i", 0.2509, 0, 0.7499], ["La", "2d", 0, 0.5, 0.5], ["O", "4i", 0.1083, 0, 0.395], ["O", "4i", 0.3815, 0, 0.1571]], "relaxed_in": "r²SCAN", "starting_structure": "a calculated one, made by putting other elements into a structure from the Materials Project or the Crystallography Open Database and relaxing it with the learned potential PET-OMat"}, "values": {"unscreened_plasma_energy_of_free_electrons_eV": 3.52, "least_unscreened_plasma_energy_over_polarisations_eV": 3.37, "polarisation_of_plasmon_and_onset": "none, as they are those of the mean ε", "lowest_plasmon_eV": 1.78, "interband_onset_eV": null, "width_of_clear_window_above_plasmon_eV": 2.67, "reflectance_percent": {"450 nm": 6, "550 nm": 2, "633 nm": 1, "650 nm": 3}, "permittivity_at_633_nm": {"ε1": 0.8, "ε2": 0.3}, "dip_in_reflectance": {"wavelength_nm": 610, "reflectance_percent": 1}, "interband_ε2": {"0.5 eV": 1.6, "0.75 eV": 0.59, "1 eV": 0.29, "1.25 eV": 0.24, "1.5 eV": 0.21, "2 eV": 0.14, "3 eV": 0.26, "5 eV": 1.5}, "colour_CIELAB": {"L*": 17, "a*": 0, "b*": -18, "C*": 18}, "sunlight_absorbed_by_an_opaque_piece_percent": 56, "daylight_through_a_10_nm_film_percent": 96, "width_of_hyperbolic_range_eV": 0.0, "absorption_of_a_small_sphere_in_water_um2_per_um3": {"400 to 700 nm": 3.2, "700 to 1350 nm": 40}, "mean_interband_ε2_from_800_to_2500_nm": 0.47}, "ground_state": {"method": "r²SCAN", "program": "dft", "energy_above_hull_meV_per_atom": 25, "magnetic_order": "none"}, "notes_on_the_results": {"notes": ["The free electrons' plasma energy is 3.52 eV (3.6 along b, 3.6 at 11° from c and 3.4 at 21° from a). With the transitions between bands, the lowest plasmon lies at 1.78 eV, where the mean ε₁ rises through zero and ε₂, with the free electrons' part, is 0.37.", "Up to 8 eV, the mean ε₂ of the transitions between bands has a local peak of 0.38 at 2.7 eV. It is already over 1 at 0.3 eV, the lowest energy that is looked at, so no onset is given. But it falls under 1 higher up. Counting only energies below 5 eV, it stays there longest from 0.61 eV, and that stretch ends at 4.45 eV. It stays under 1 from the plasmon up to 4.45 eV, which is a clear window of 2.67 eV.", "Between 0.5 and 5 eV, a small sphere of it in water absorbs with its most prominent peak at 1.33 eV, where its cross-section for each volume is 165 μm² per μm³ and ε is −3.5 + 0.67i for the polarisation that absorbs most. The sphere's plasmon needs ε₁ near −3.5 and a small ε₂.", "From 1.74 eV to 1.80 eV, ε₁ is negative for one polarisation and positive for another. But to count as hyperbolic it has to be larger in size than ε₂ in both, and no such range is 0.05 eV wide. Within that stretch it comes nearest at 1.78 eV, where ε is −0.13 + 0.33i along b and 0.21 + 0.43i at 32° from a."]}, "run_times": {"this_property": ["r²SCAN single point with independent-particle optics (8 atoms, 432 k-points, 74 empty bands): 24 min on 16 vCPUs (AMD EPYC)."]}}